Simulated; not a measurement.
{"formula": "C12H12N6O2", "space_group": "P2_1/c", "property": "electric field gradients and quadrupole couplings", "method": {"name": "r²SCAN+rVV10", "program": "dft", "known_error": "In our tests on 74 crystals, 83 quadrupole couplings of various elements lay typically 10% from the measured ones, and within 25% four times in five, though small ones can be far off."}, "notes": ["The gradients are for atoms at rest. Vzz is the tensor's principal value of largest size. A coupling is the size of eQVzz/h, for the isotope's tabulated quadrupole moment Q (Stone, IAEA, INDC(NDS)-0833, 2021). A site's number counts its element's sites in the structure's order.", "Our tests had no ²H, and no ¹⁴N in a molecule. Where water or a CH₃, NH₃ or NH₄ group turns, a measured coupling is an average, and can be far smaller.", "The remaining notes are on the crystal's structure and ground state.", "In a crystal of molecules, the gap in r²SCAN+rVV10 was typically 35 to 45% narrower than by G₀W₀ in our tests."], "caution": "Some of these results are doubtful; see the notes after them.", "structure": {"cell": {"a": 4.687, "b": 16.303, "c": 8.327, "beta": 113.86}, "sites": [["C", "4e", 0.0613, 0.0875, 0.1752], ["C", "4e", 0.081, 0.5359, 0.485], ["C", "4e", 0.0945, 0.0882, 0.6393], ["C", "4e", 0.198, 0.7162, 0.7945], ["C", "4e", 0.2245, 0.1339, 0.7948], ["C", "4e", 0.3344, 0.6709, 0.9477], ["H", "4e", 0.0964, 0.5913, 0.2577], ["H", "4e", 0.091, 0.1498, 0.1353], ["H", "4e", 0.2169, 0.0369, 0.6137], ["H", "4e", 0.3168, 0.7313, 0.2696], ["H", "4e", 0.286, 0.0634, 0.2638], ["H", "4e", 0.5638, 0.687, 0.0447], ["O", "4e", 0.4919, 0.6181, 0.5726], ["N", "4e", 0.083, 0.1977, 0.8279], ["N", "4e", 0.1866, 0.6073, 0.9805], ["N", "4e", 0.3506, 0.549, 0.6098]], "relaxed_in": "r²SCAN+rVV10", "starting_structure": "a measured one from the Crystallography Open Database"}, "values": {"sites": {"C1": {"Vzz_1e21_V_per_m2": 1.38, "asymmetry": 0.64}, "C2": {"Vzz_1e21_V_per_m2": 3.02, "asymmetry": 0.17}, "C3": {"Vzz_1e21_V_per_m2": 2.34, "asymmetry": 0.89}, "C4": {"Vzz_1e21_V_per_m2": 3.04, "asymmetry": 0.73}, "C5": {"Vzz_1e21_V_per_m2": -2.89, "asymmetry": 0.08}, "C6": {"Vzz_1e21_V_per_m2": 2.62, "asymmetry": 0.77}, "H1": {"Vzz_1e21_V_per_m2": 2.69, "asymmetry": 0.03, "isotope": "2H", "quadrupole_coupling_size_MHz": 0.186, "highest_NQR_line_MHz": 0.141}, "H2": {"Vzz_1e21_V_per_m2": 2.74, "asymmetry": 0.04, "isotope": "2H", "quadrupole_coupling_size_MHz": 0.19, "highest_NQR_line_MHz": 0.144}, "H3": {"Vzz_1e21_V_per_m2": 2.74, "asymmetry": 0.07, "isotope": "2H", "quadrupole_coupling_size_MHz": 0.19, "highest_NQR_line_MHz": 0.145}, "H4": {"Vzz_1e21_V_per_m2": 2.8, "asymmetry": 0.06, "isotope": "2H", "quadrupole_coupling_size_MHz": 0.193, "highest_NQR_line_MHz": 0.148}, "H5": {"Vzz_1e21_V_per_m2": 2.75, "asymmetry": 0.04, "isotope": "2H", "quadrupole_coupling_size_MHz": 0.19, "highest_NQR_line_MHz": 0.145}, "H6": {"Vzz_1e21_V_per_m2": 2.77, "asymmetry": 0.07, "isotope": "2H", "quadrupole_coupling_size_MHz": 0.191, "highest_NQR_line_MHz": 0.147}, "O": {"Vzz_1e21_V_per_m2": 18.0, "asymmetry": 0.67, "isotope": "17O", "quadrupole_coupling_size_MHz": 11.2, "highest_NQR_line_MHz": 3.12}, "N1": {"Vzz_1e21_V_per_m2": -9.43, "asymmetry": 0.26, "Vzz_axis": "at 59° to its shortest bond (to C)", "isotope": "14N", "quadrupole_coupling_size_MHz": 4.66, "highest_NQR_line_MHz": 3.8}, "N2": {"Vzz_1e21_V_per_m2": -10.6, "asymmetry": 0.49, "Vzz_axis": "at 60° to its shortest bond (to C)", "isotope": "14N", "quadrupole_coupling_size_MHz": 5.23, "highest_NQR_line_MHz": 4.56}, "N3": {"Vzz_1e21_V_per_m2": -11.5, "asymmetry": 0.9, "Vzz_axis": "at 32° to its shortest bond (to C)", "isotope": "14N", "quadrupole_coupling_size_MHz": 5.68, "highest_NQR_line_MHz": 5.55}}}, "ground_state": {"method": "r²SCAN+rVV10", "program": "dft", "energy_above_hull_meV_per_atom": 353, "magnetic_order": "none"}, "notes_on_the_results": {"notes": ["By Löwdin's projections, N1's p orbital along the axis of Vzz holds 1.61 electrons, and the two across it 1.14 each on average; N2's p orbital along the axis of Vzz holds 1.62 electrons, and the two across it 1.12 each on average; N3's p orbital along the axis of Vzz holds 1.53 electrons, and the two across it 1.04 each on average. These counts move charge from anions to cations, so they compare only between sites with like neighbours, and to about 0.03 electron. In our tests such counts followed large changes of a gradient, but not always those of about 10%.", "Where the asymmetry is near 1, Vzz's sign and axis say little.", "The remaining notes are on the crystal's structure and ground state.", "Its volume ends 9% smaller than in the measured structure from which it began. The calculation leaves out thermal and zero-point expansion."]}, "run_times": {"this_property": ["r²SCAN+rVV10 single point with electric field gradients (64 atoms, 72 k-points): 23 s on 16 vCPUs (Intel Xeon).", "r²SCAN+rVV10 single point (64 atoms, 72 k-points): 18 s on 16 vCPUs (AMD EPYC).", "Together these used 11 vCPU-minutes."]}}